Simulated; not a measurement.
{"formula": "SrYAgSe3", "space_group": "Cmcm", "property": "surface energy and band edges", "of": {"face": "(0 1 1)", "termination": "Ag, with Se at 0.68 Å beneath it as cut"}, "method": {"name": "r²SCAN+rVV10 on a slab, with HSE06 for the band edges that are marked so", "program": "dft", "known_error": "In our tests on ten faces, ionisation energies were on average 0.4 eV off in HSE06 and 0.8 in r²SCAN, and up to 1.1 and 1.7 too low (MgO), and seven faces' affinities 0.3 and 0.4 eV off on average, and up to 0.9 and 1.2; the surface energy is untested."}, "notes": ["The band edges are the crystal's own, and leave out the face's states in the gap.", "The cut isn't flat, but goes round some atoms.", "The cut breaks 8.3 Sr–Se (3.26 to 3.59 Å), 2.8 Ag–Se (2.60 Å) and 2.8 Y–Se (2.93 Å) bonds per nm², besides 5.5 Ag–Y (3.40 Å) contacts, for the two new faces together.", "The slab is bare and stoichiometric. A learned potential (PET-OMat) chose its cut and starting positions, from which r²SCAN+rVV10 relaxed it, with its middle held. A reconstruction may have been missed.", "The remaining notes are on the crystal's structure and ground state.", "r²SCAN+rVV10 puts Cu's and Ag's filled d levels too high, so such a compound's gap is typically 0.6 to 1.1 eV too narrow, and can close."], "caution": "The crystal's structure or ground state is in some doubt; see the notes after the results.", "structure": {"cell": {"a": 4.163, "b": 13.716, "c": 10.627}, "sites": [["Ag", "4c", 0, 0.4723, 0.25], ["Sr", "4c", 0, 0.7547, 0.25], ["Y", "4a", 0, 0, 0], ["Se", "4c", 0, 0.0892, 0.25], ["Se", "8f", 0, 0.3584, 0.0548]], "relaxed_in": "r²SCAN+rVV10", "starting_structure": "a calculated one, made by putting other elements into a structure from the Materials Project or the Crystallography Open Database and relaxing it with the learned potential PET-OMat", "slab": {"atoms": 60, "thickness_A": 21.0, "surface_cell": {"a": 4.16, "b": 17.35, "gamma": 90.0}}}, "values": {"surface_energy_J_per_m2": 0.6, "ionisation_energy_eV": 5.51, "electron_affinity_eV": 3.79, "ionisation_energy_hse06_eV": 5.78, "electron_affinity_hse06_eV": 3.6, "gap_at_face_eV": 1.36, "filled_surface_states_above_valence_top_eV": 0.36, "tensile_surface_stress_averaged_over_directions_N_per_m": 0.9, "outer_atoms_move_out_from_slab_middle_A": {"Ag": -0.08}}, "ground_state": {"method": "r²SCAN+rVV10", "program": "dft", "energy_above_hull_meV_per_atom": 9, "magnetic_order": "none"}, "notes_on_the_results": {"notes": ["The remaining notes are on the crystal's structure and ground state.", "The crystal lies 9 meV per atom above another structure of this formula, one from Alexandria in space group P2_1/m."]}, "run_times": {"this_property": ["The learned potential PET-OMat, first guess at the structure, which DFT may not use (12 atoms): 8 s on 4 vCPUs (AMD EPYC).", "The learned potential PET-OMat, screening and relaxations of candidate slabs, 3 runs (at most 128 atoms): from 28 s (1 face) to 6.3 min (14 faces) on 16 vCPUs, summing to 7.3 min.", "r²SCAN+rVV10 relaxation in a fixed cell, 6 runs (cell with vacuum): from 22 s (24 atoms, 8 k-points, 5 steps) to 63 s (60 atoms, 4 k-points, 6 steps) on 16 vCPUs (AMD EPYC), summing to 3.5 min.", "r²SCAN+rVV10 single point, 4 runs (10 k-points, cell with vacuum): from 19 s (36 atoms) to 48 s (60 atoms) on 16 vCPUs (AMD EPYC), summing to 2.2 min.", "r²SCAN+rVV10 single point, 8 runs: from 15 s (12 atoms, 60 k-points) to 58 s (24 atoms, 10 k-points, cell with vacuum) on 4 vCPUs (AMD EPYC), summing to 4.0 min.", "r²SCAN+rVV10 single point with band energies, 3 runs (10 k-points, bands at 21 k-points, cell with vacuum): from 32 s (36 atoms) to 2.1 min (48 atoms) on 16 vCPUs (AMD EPYC), summing to 4.7 min.", "r²SCAN+rVV10 single point with band energies, 2 runs (12 atoms, bands at 1 k-point): 14 s (24 k-points) and 16 s (48 k-points) on 4 vCPUs (AMD EPYC).", "HSE06 single point (12 atoms, 48 k-points): 29 s on 16 vCPUs (AMD EPYC).", "HSE06 single point, 3 runs (cell with vacuum): from 36 s (24 atoms, 3 k-points) to 69 s (36 atoms, 3 k-points) on 16 vCPUs (AMD EPYC), summing to 2.9 min.", "Together these used 5.9 vCPU-hours.", "These runs were for 3 cuts of its faces together."]}}